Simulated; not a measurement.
{"formula": "Ag2MnSnSe4", "space_group": "Pmn2_1", "property": "band gap", "method": {"name": "HSE06, without phonons or spin–orbit coupling, but for the values that name the coupling", "program": "dft", "known_error": "In our tests on eight chalcogenides of divalent manganese, HSE06 missed the measured gap by 0.3 eV on average, and was about 1 eV too narrow in the one oxide."}, "notes": ["Whether the gap is direct is judged in the zone of the magnetic cell, which is twice as large as the crystal's primitive cell and folds its bands.", "HSE06 can hold up moments and open a false gap in a compound that is really a metal, as many with one d electron or a mixed valence are.", "That is with the moments along c, and is only an estimate, since a magnet's band edges may be other states in the two methods.", "The remaining notes are on the crystal's structure and ground state.", "Another structure of this formula, one from our own calculations in space group I-4, lies 7 meV per atom below the crystal.", "r²SCAN+rVV10 can choose the wrong magnetic order, or give one to a crystal that really has none."], "values": {"band_gap_eV": 1.13, "gap_type": "direct", "least_direct_gap_eV": 1.13, "band_gap_with_spin_orbit_eV": 1.1}, "structure": {"cell": {"a": 8.223, "b": 7.402, "c": 6.976}, "sites": [["Ag", "4b", 0.2549, 0.1804, 0], ["Mn", "2a", 0, 0.6579, 0.026], ["Sn", "2a", 0, 0.3339, 0.5194], ["Se", "2a", 0, 0.3417, 0.1538], ["Se", "2a", 0, 0.6492, 0.663], ["Se", "4b", 0.2477, 0.8409, 0.1276]], "relaxed_in": "r²SCAN+rVV10", "starting_structure": "a calculated one from the Materials Project"}, "ground_state": {"method": "r²SCAN+rVV10", "program": "dft", "energy_above_hull_meV_per_atom": 22, "band_gap_eV": 0.54, "band_gap_with_spin_orbit_eV": 0.51, "magnetic_order": "antiferromagnetic"}, "notes_on_the_results": {"notes": ["The gap with spin–orbit coupling is HSE06's, less the 0.03 eV that the coupling takes from the gap in r²SCAN+rVV10 on this structure."]}, "run_times": {"this_property": ["HSE06 single point with band energies (32 atoms, 8 k-points, bands at 4 k-points, spin-polarised): 1.8 min on 32 vCPUs (AMD EPYC)."]}}